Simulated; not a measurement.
{"formula": "Cs2Bi2PaS6", "space_group": "C2/m", "property": "effective masses", "method": {"name": "r²SCAN+rVV10 without spin–orbit coupling or phonons, as the bare bands' conductivity masses, averaged over each edge's carriers at 300 K", "program": "The DFT code and BoltzTraP2 26.3.1", "known_error": "We have no test on magnets or on bands as narrow as its holes', whose masses depend strongly on the functional, and whose real carriers often hop as small polarons."}, "notes": ["A carrier's mass is the harmonic mean over directions.", "The distance to the next band is the least at one k-point, among the states within 0.1 eV of the edge.", "A density-of-states mass is that of one band with both spins which would hold as many carriers.", "The moments are held in their order, which a real crystal may have lost at 300 K. Another order, even of nearly the same energy, can halve or double a heavy mass.", "Values are capped at 50 mₑ. A heavier mass is only rough, and the interpolation's noise can make it far too light.", "In reality an actinide's 5f bands are much changed by spin–orbit coupling and by correlation, which are left out, so the figures for any edge that is made of them are only a rough guide.", "Coordinates of k are in the reciprocal axes of the conventional cell.", "The remaining notes are on the crystal's structure and ground state.", "Few compounds of Pa have been made, so a missing competing phase is likelier than usual.", "A partly filled 5f shell has several states in r²SCAN, and a calculation can end in one that is up to 0.1 eV per atom above the lowest, with another gap and another ranking of the magnetic orders.", "r²SCAN puts the filled 5f levels of protactinium too high and the empty ones too low, so the real gap may be much wider than r²SCAN's.", "The ground state's two gaps alone don't show whether spin–orbit coupling has inverted the bands.", "With spin–orbit coupling a gap in r²SCAN+rVV10 is usually too narrow, unless the bands are inverted, so it needn't be nearer the real one than the gap without.", "r²SCAN+rVV10 can choose the wrong magnetic order, or give one to a crystal that really has none."], "caution": "Some of these results are doubtful; see the notes after them.", "values": {"electron_mass_mₑ": 1.2, "electron_masses_by_direction_mₑ": {"at 3° from a": 0.71, "along b": 0.93, "at 3° from the normal to the ab plane": 14}, "electron_density_of_states_mass_mₑ": 2.0, "effective_density_of_conduction_states_at_300_K_per_cm3": 7.3e+19, "conduction_bottom_at": "Γ", "distance_to_the_next_conduction_band_of_its_spin_eV": 0.12, "distance_to_the_conduction_bottom_of_the_other_spin_eV": 0.03, "hole_mass_mₑ": "over 50", "hole_masses_by_direction_mₑ": {"along b": "over 50", "along a": "over 50", "normal to the ab plane": "over 50"}, "hole_density_of_states_mass_mₑ": 18, "effective_density_of_valence_states_at_300_K_per_cm3": 1.9e+21, "valence_top_at": "zone-boundary point k = (0, 1, 0)", "distance_to_the_next_valence_band_of_its_spin_eV": 1.74, "distance_to_the_valence_top_of_the_other_spin_eV": 1.8}, "structure": {"cell": {"a": 7.087, "b": 12.287, "c": 8.545, "beta": 106.69}, "sites": [["Cs", "4g", 0, 0.1699, 0], ["Bi", "4h", 0, 0.3328, 0.5], ["Pa", "2c", 0, 0, 0.5], ["S", "4i", 0.2594, 0, 0.3153], ["S", "8j", 0.2258, 0.1628, 0.6847]], "relaxed_in": "r²SCAN+rVV10", "starting_structure": "a calculated one from the Alexandria database"}, "ground_state": {"method": "r²SCAN+rVV10", "program": "dft", "energy_above_hull_meV_per_atom": 40, "magnetic_order": "ferromagnetic", "kind_of_order_is_decided_in_this_method": false}, "notes_on_the_results": {"notes": ["Spin–orbit coupling, which is left out, takes much of r²SCAN+rVV10's gap, so the real masses may be far from these, and even several times lighter.", "Holes, whose edge lies at the zone-boundary point k = (0, 1, 0): 110 mₑ along b, 160 along a and 3000 normal to the ab plane, with a harmonic mean of 190. Their density-of-states mass, that of one band with both spins which would hold as many carriers as all their valleys do, is 17.7 mₑ. At the edge's own wavevector, the next band of its spin lies 2.01 eV lower. Among the states within 0.1 eV of the edge, that vertical distance falls to about 1.74 eV. The other spin's edge lies about 1.80 eV lower.", "HSE06 puts the conduction bottom at zone-boundary point k = (0, 0, 0.5), so the electrons' masses may differ from these.", "The gap of these bands, 0.77 eV, is well under HSE06's, 2.03, so their edges may be other states than the real ones, or have other shapes.", "The remaining notes are on the crystal's structure and ground state.", "The ground state's moments on protactinium are the spins alone, without the orbital moments that spin–orbit coupling brings. The real moments on protactinium, and their order, may be quite different, or they may vanish.", "The magnetic order is undecided, since the lowest states are too close to rank with confidence. The spins lie 7.1 Å or more apart and hardly couple, so they would be paramagnetic at all but the lowest temperatures."]}, "run_times": {"this_property": ["r²SCAN+rVV10 single point with band energies, 5 runs (11 atoms, 108 k-points, spin-polarised): from 29 s (bands at 55 k-points) to 67 s (bands at 320 k-points) on 16 vCPUs (Intel Xeon), summing to 4.2 min.", "BoltzTraP2, band interpolation and Boltzmann transport (11 atoms, 7 bands, 578 irreducible k-points): 7 s on 4 vCPUs (AMD EPYC).", "Together these used 67 vCPU-minutes."]}}